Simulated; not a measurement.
{"formula": "Sr4RhBi", "space_group": "C2/c", "property": "electric field gradients and quadrupole couplings", "method": {"name": "r²SCAN", "program": "dft", "known_error": "These runs use the DFT code's usual PAW data, as the ground state did."}, "notes": ["Spin–orbit coupling is left out, which can move the gradients at and beside Bi. In our tests it moved some heavy elements' by next to nothing, and Bi's in Bi₂Se₃ by over half.", "The gradients are those of the magnetic state, whose order, uneven filling of the orbitals or slight distortion can give a site a gradient or an asymmetry that the structure's symmetry forbids. Where it makes a site's atoms differ, the largest is given. An NQR line leaves out the hyperfine field of that order, which would split it.", "The remaining notes are on the crystal's structure and ground state.", "r²SCAN can give a metal moments that are too large, or that the real one lacks, and can choose the wrong order."], "caution": "Some of these results are doubtful; see the notes after them.", "values": {"sites": {"Sr1": {"Vzz_1e21_V_per_m2": -3.44, "asymmetry": 0.29, "isotope": "87Sr", "quadrupole_coupling_size_MHz": 25.3, "highest_NQR_line_MHz": 4.19}, "Sr2": {"Vzz_1e21_V_per_m2": -5.42, "asymmetry": 0.79, "isotope": "87Sr", "quadrupole_coupling_size_MHz": 40.0, "highest_NQR_line_MHz": 6.32}, "Rh": {"Vzz_1e21_V_per_m2": -7.29, "asymmetry": 0.77}, "Bi": {"Vzz_1e21_V_per_m2": 17.7, "asymmetry": 0.25, "Vzz_axis": "at 64° to its shortest bond (to Sr)", "isotope": "209Bi", "quadrupole_coupling_size_MHz": 181, "highest_NQR_line_MHz": 30.0}}}, "structure": {"cell": {"a": 10.038, "b": 14.82, "c": 6.963, "beta": 120.41}, "sites": [["Sr", "8f", 0.1149, 0.17, 0.0822], ["Sr", "8f", 0.2223, 0.4408, 0.304], ["Rh", "4e", 0, 0.0003, 0.25], ["Bi", "4e", 0, 0.6332, 0.25]], "relaxed_in": "r²SCAN", "starting_structure": "a calculated one from the Alexandria database"}, "ground_state": {"method": "r²SCAN", "program": "dft", "energy_above_hull_meV_per_atom": 53, "magnetic_order": "ferromagnetic", "kind_of_order_is_decided_in_this_method": false}, "notes_on_the_results": {"notes": ["The gradients are for atoms at rest. Vzz is the tensor's principal value of largest size. A coupling is the size of eQVzz/h, for the isotope's tabulated quadrupole moment Q (Stone, IAEA, INDC(NDS)-0833, 2021, and for Bi arXiv:2503.19488). A site's number counts its element's sites in the structure's order.", "At Sr1, Sr2 and Rh, a coarser mesh of k-points may change the gradient by up to a quarter, or by 0.04 × 10²¹ V/m² where it is small."]}, "run_times": {"this_property": ["r²SCAN single point with electric field gradients (12 atoms, 441 k-points, spin-polarised): 3.4 min on 16 vCPUs (Intel Xeon).", "r²SCAN single point with electric field gradients on a coarser k-mesh as a check (12 atoms, 224 k-points, spin-polarised): 2.5 min on 16 vCPUs (Intel Xeon).", "Together these used 94 vCPU-minutes."]}}